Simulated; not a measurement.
{"formula": "BiAl2S4", "space_group": "P4/nnc", "property": "point defect", "of": {"defect": "interstitial H"}, "method": {"name": "HSE06 supercell at one k-point, with the atoms held where r²SCAN left them after a search in PBEsol, and corrected for its size", "program": "VASP 6.6.1, with our DFT code for the band gap and the permittivities, and pydefect 0.10.1 for the correction", "known_error": "Hydrogen's levels were 0.09 eV from measured ones on average in eight semiconductors, though in wide gaps it came out deep where a shallow state is also seen."}, "notes": ["Charges from +1 to −1 were calculated, in a supercell of 56 atoms whose images lie 10.8 Å apart. There, at one mean-value k-point, away from Γ, VASP relaxed twelve defect structures with PBEsol, and then, with r²SCAN, the best at each charge that the defect held. A relaxation stops, often at its first step in the second functional, once it is predicted to gain under 4 meV more in the first or 8 meV in the second, and that gain is counted. One that runs out of steps may have up to 50 meV left. The size correction (after Kumagai and Oba) uses a static permittivity of 7.6 to 15.8 by axis.", "Only its likeliest places were calculated, so a lower one may have been missed. Only the nearest neighbours are listed, so longer bonds may be left out.", "In such a compound of Bi, HSE06's gap may be too wide as well as too narrow, and the levels' depths err with it.", "The remaining notes are on the crystal's structure and ground state.", "Without spin–orbit coupling, the gap in r²SCAN of a compound of Pb, Bi or Po can be far wider than the real one, as it is in PbTe and Bi₂Te₃.", "With spin–orbit coupling a gap in r²SCAN is usually too narrow, so it needn't be nearer the real one than the gap without."], "values": {"host_band_gap_eV": 3.38, "stable_charges": [1, -1], "further_charges_may_be_stable": true, "transition_levels": [{"charges": "+1/-1", "above_valence_band_eV": 2.28, "below_conduction_band_eV": 1.1}]}, "structure": {"origin_choice": 2, "cell": {"a": 7.621, "c": 11.944}, "sites": [["Bi", "4e", 0.25, 0.25, 0.1188], ["Al", "4c", 0.25, 0.75, 0.75], ["Al", "4d", 0.25, 0.75, 0], ["S", "16k", 0.0895, 0.5944, 0.6251]], "relaxed_in": "r²SCAN", "starting_structure": "a calculated one from the Materials Project"}, "ground_state": {"method": "r²SCAN", "program": "our DFT code", "energy_above_hull_meV_per_atom": 0, "magnetic_order": "none"}, "notes_on_the_results": {"notes": ["VASP then ran HSE06 on three of the defect's structures and on the perfect cell, with the atoms held. Those are the states that were stable in r²SCAN or might become so, and the hybrid hasn't tested any other charge. The valence-band top is the perfect cell's highest level, moved by r²SCAN's step from its k-point to the true top, and the gap of 3.4 eV is HSE06's by our DFT code. These values leave out spin–orbit coupling, which narrows the ground state's gap by 0.96 eV.", "As the Fermi level rises through the gap, the defect's charge goes from +1 to −1. (+1/−1) lies 2.28 eV above the valence-band top and 1.10 eV below the conduction-band bottom. It takes more than one electron at once, but there the charge 0 lies 0.09 eV higher, so near that a negative U isn't shown.", "Counting from the valence-band top, the study from r²SCAN's energies, in the same gap, has (+1/−1) at 2.22 eV.", "At a charge of +1, it has 1 S at 1.33 Å. At a charge of −1, it has 1 Al at 1.79 Å and 1 Bi at 1.94 Å."]}, "run_times": {"this_property": ["Our DFT code, r²SCAN single point (28 atoms, 18 k-points): 14 s on 4 vCPUs (AMD EPYC).", "Our DFT code, HSE06 single point with band energies (28 atoms, 18 k-points, bands at 4 k-points): 2.2 min on 32 vCPUs (AMD EPYC).", "Our DFT code, r²SCAN single point with band energies (28 atoms, 32 k-points, bands at 4 k-points): 23 s on 4 vCPUs (AMD EPYC).", "Our DFT code, r²SCAN DFPT Γ-point phonons, permittivity and Born charges with their ground state (28 atoms, 18 k-points, further k-points of its own for the field's response): 62 s on 16 vCPUs (AMD EPYC).", "pydefect, finite-size charge corrections, 14 runs: 2 to 3 s each on 4 vCPUs (AMD EPYC), summing to 32 s.", "Its runs, timed or not, include those on the perfect crystal, and the semilocal search for the defect's structures."]}}